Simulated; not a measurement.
{"formula": "Pd2MnSn", "space_group": "Fm-3m", "property": "relaxed structure and ground state", "method": {"name": "PBE", "program": "dft", "in_general": "The crystal is relaxed with density functional theory in a plane-wave PAW code, using PBE, a GGA functional, with spin. DFT starts from a learned potential's guess (PET-MAD or PET-OMat) where that lies near the starting structure, and from the starting structure too where the guess goes far. A few collinear magnetic orders are tried wherever a moment survives, and the relaxation keeps the starting symmetry unless such an order lowers it. All this is at 0 K, for perfectly ordered crystals, without zero-point energy, spin–orbit coupling, a Hubbard U or long-range dispersion forces."}, "values": {"volume_Å3_per_atom": 16.57, "density_g_per_cm3": 9.68, "formation_energy_eV_per_atom": -0.381, "band_gap_eV": 0.0, "magnetic_order": "ferromagnetic", "net_spin_moment_μB_per_formula_unit": 4.19, "largest_atomic_spin_moment_μB": 3.96}, "structure": {"cell": {"a": 6.424}, "sites": [["Pd", "8c", 0.25, 0.25, 0.25], ["Mn", "4a", 0, 0, 0], ["Sn", "4b", 0.5, 0.5, 0.5]], "relaxed_in": "PBE", "starting_structure": "a measured one from the Crystallography Open Database", "before_relaxation": {"space_group": "Fm-3m", "cell": {"a": 6.383}, "sites": [["Pd", "8c", 0.25, 0.25, 0.25], ["Mn", "4a", 0, 0, 0], ["Sn", "4b", 0.5, 0.5, 0.5]]}}, "measured": ["Measured at an unlisted temperature: a = 6.383 Å (Physica Status Solidi, Sectio A: Applied Research 3, 959, 1970; COD 1538726). The relaxed volume is 1.9% larger."], "notes_on_the_results": {"notes": ["Relaxed Pd₂MnSn: space group Fm-3m, 4 atoms in the primitive cell, 16.57 Å³ per atom, 9.68 g/cm³", "Neighbours: Pd has 4 Mn at 2.78 Å, 4 Sn at 2.78 Å and 6 Pd at 3.21 Å. Mn has 8 Pd at 2.78 Å and 6 Sn at 3.21 Å. Sn has 8 Pd at 2.78 Å and 6 Mn at 3.21 Å.", "Formation energy: −0.381 eV per atom, from fcc Pd (space group Fm-3m), α-Mn (space group I-43m, taken as ferrimagnetic, unlike the real metal) and grey Sn (space group Fd-3m).", "Magnetism: ferromagnetic, with a net moment of 4.19 μB per formula unit (μ₀M = 0.736 T). The moments within atomic spheres, whose radii are about 0.4 of each atom's shortest bond and so grow with it, are Pd 0.09, Mn 3.96, Sn −0.03 μB.", "This is the lowest state found from five collinear starts. On the structure relaxed from parallel spins, rougher runs with fewer k-points give the states these energies in meV per Mn, by the share of Mn–Mn pairs that are opposed: parallel, 0; 2/3 at 4.54 Å and 1/3 at 6.42 Å, +30; 1/4 at 4.54 Å and half at 6.42 Å, +35; half at 4.54 Å and all at 6.42 Å, +38. With each relaxed and with the full k-points, the best other state of short period lies 40 meV per Mn higher. An order that turns over less often, as with two layers up and two down, or unevenly, as with one spin in four, lies closer to parallel spins, at +30 meV per Mn in the rougher runs, but isn't counted as the best other state. The list leaves out further states, from +67 up.", "Band gap (PBE): none, so it is a metal. The density of states at the Fermi level, averaged over about 0.1 eV, is 0.44 per eV per atom. Its spin polarisation is 13%, in favour of the minority spin."]}, "run_times": {"this_calculation": ["PBE single point, 7 runs (spin-polarised): from 3 s (4 atoms, 5×5×5 k-mesh) to 15 s (16 atoms, 128 k-points, light settings) on 4 vCPUs (AMD EPYC), summing to 63 s.", "PBE relaxation, 3 runs (spin-polarised): from 7 s (4 atoms, 8×8×8 k-mesh, 5 steps) to 16 s (4 atoms, 15×15×15 k-mesh, 4 steps) on 4 vCPUs (AMD EPYC), summing to 34 s.", "PBE single point with band energies (4 atoms, 15×15×15 k-mesh, bands at 132 k-points, spin-polarised): 10 s on 4 vCPUs (AMD EPYC).", "Together these used 7.1 vCPU-minutes."]}}